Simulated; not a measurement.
{"formula": "Sr2MgNi2", "space_group": "Immm", "property": "optical response and colour of a metal", "method": {"name": "r²SCAN", "program": "dft", "known_error": "In our tests on 21 metals, its reflectance near 633 nm missed the measured one by 4 percentage points in the median, but by 19 to 28 in copper, TiN and AuAl₂, and in an earlier test by 38 in VN."}, "notes": ["The spectrum is that of independent particles, without local fields or spin–orbit coupling. The free electrons' damping isn't calculated, but taken as 0.1 eV. The transitions between bands are smeared by 0.1 eV, and their lifetimes, which would smooth peaks and dips, are left out.", "A reflectance is a flat surface's at normal incidence, and the colour is that of its mirror reflection in daylight. They and ε are means over polarisations. The film is free-standing and has that mean ε, and the sunlight is AM1.5G. The sphere is far smaller than the wavelength, and a value for a range is a mean over photon energy.", "The lowest plasmon is taken as the first energy at which ε₁ rises through zero with an ε₂ under 2, or under 5 if that zero is sharp. The strongest peak of energy loss can lie far higher."], "structure": {"cell": {"a": 4.303, "b": 5.867, "c": 9.541}, "sites": [["Sr", "4i", 0, 0, 0.3002], ["Mg", "2b", 0, 0.5, 0.5], ["Ni", "4g", 0, 0.2974, 0]], "relaxed_in": "r²SCAN", "starting_structure": "a calculated one from the Alexandria database"}, "values": {"unscreened_plasma_energy_of_free_electrons_eV": 3.87, "least_unscreened_plasma_energy_over_polarisations_eV": 3.11, "polarisation_of_plasmon_and_onset": "along b", "lowest_plasmon_eV": 6.86, "interband_onset_eV": null, "reflectance_percent": {"450 nm": 55, "550 nm": 57, "633 nm": 55, "650 nm": 55}, "permittivity_at_633_nm": {"ε1": -4.3, "ε2": 17}, "interband_ε2": {"0.5 eV": 35, "0.75 eV": 35, "1 eV": 26, "1.25 eV": 20, "1.5 eV": 18, "2 eV": 16, "3 eV": 9.2, "5 eV": 1.9}, "plasmonic_quality_−ε1/ε2_at_633_nm": 0.26, "colour_CIELAB": {"L*": 80, "a*": -1, "b*": 1, "C*": 1}, "sunlight_absorbed_by_an_opaque_piece_percent": 42, "daylight_through_a_10_nm_film_percent": 30, "width_of_hyperbolic_range_eV": 0.0, "absorption_of_a_small_sphere_in_water_um2_per_um3": {"400 to 700 nm": 20, "700 to 1350 nm": 7.0}, "mean_interband_ε2_from_800_to_2500_nm": 27}, "ground_state": {"method": "r²SCAN", "program": "dft", "energy_above_hull_meV_per_atom": 141, "magnetic_order": "none"}, "notes_on_the_results": {"notes": ["The free electrons' plasma energy is 3.87 eV (4.1 along a, 4.3 along b and 3.1 along c). The plasmon is given for light polarised along b, where the crystal conducts best. With the transitions between bands, the lowest plasmon lies at 6.86 eV, where that polarisation's ε₁ rises through zero and ε₂, with the free electrons' part, is 1.2. By axis, the lowest plasmons are: 5.91 eV (a zero at 1.37 eV is too damped) along a, 6.86 eV along b and none under 8 eV (a zero at 0.51 eV is too damped) along c.", "Up to 8 eV, the mean ε₂ of the transitions between bands has a local peak of 41 at 0.6 eV. For light polarised along b, the ε₂ of the transitions between bands is already over 1 at 0.3 eV, the lowest energy that is looked at, so no onset is given. A clear window, in which it stays under 1 just above the plasmon, is looked for only where the plasmon lies under 5 eV.", "At 633 nm, by axis, ε is −3.3 + 20i along a, −11 + 19i along b and 1.5 + 12i along c. Depending on the polarisation, it reflects 57% along a, 66% along b and 43% along c, a contrast of 24 points by the unrounded values.", "Between 0.5 and 5 eV, a small sphere of it in water absorbs with its most prominent peak at 4.60 eV, where its cross-section for each volume is 199 μm² per μm³ and ε is −2.8 + 1.6i. The sphere's plasmon needs ε₁ near −3.5 and a small ε₂.", "From 5.91 eV to 7.96 eV, ε₁ is negative for one polarisation and positive for another, and that is the widest of several such stretches. But to count as hyperbolic it has to be larger in size than ε₂ in both, and no such range is 0.05 eV wide. Within that stretch it comes nearest at 6.28 eV, where ε is 0.53 + 1.9i along a, −0.63 + 1.4i along b and −0.74 + 1.9i along c."]}, "run_times": {"this_property": ["r²SCAN single point with independent-particle optics (5 atoms, 576 k-points, 288-point k-mesh for the optics, 89 bands, k·p interpolation between the k-points): 42 s on 4 vCPUs (AMD EPYC)."]}}